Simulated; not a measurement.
{"formula": "Mn22GaC6", "space_group": "P-1", "property": "relaxed structure and formation energy", "method": {"name": "r²SCAN", "program": "dft", "known_error": "On magnetic metals in our tests, it missed measured formation enthalpies by 0.08 eV per atom and volumes by 2% on average. Its competing phases and elements may have used any of our builds. Put on one zero, their energies agreed within 0.13 meV per atom in nine of ten, but about one magnetic run in fifty ended in another state."}, "notes": ["A learned potential took the relaxation's first steps, and DFT finished it. No distortion of lower symmetry was looked for, except any that an order of spins or orbitals brings, so the crystal may be unstable against one.", "The hull is built from a list of measured and predicted phases of these elements, in the same method. Most of those were relaxed by a learned potential and then loosely by DFT, which in a few left the potential's cell as it was.", "In our tests the cohesive energies of 22 transition metals missed by 0.4 eV per atom on average, and a compound carries its elements' errors in proportion.", "The states at the Fermi level are averaged over about 0.1 eV.", "A label such as Mn1 counts that element's sites, in the structure's order.", "Our list of phases has no other structure of this formula, so none was compared.", "A non-collinear magnetic order, of which none was calculated, may be lower.", "r²SCAN can give a metal moments that are too large, or that the real one lacks, and can choose the wrong order.", "r²SCAN's large moments on Mn made several metals' volumes over 5% too large in our tests."], "structure": {"cell": {"a": 7.539, "b": 7.565, "c": 7.57, "alpha": 61.08, "beta": 60.84, "gamma": 60.27}, "sites": [["Mn", "2i", 0.0087, 0.3397, 0.9961], ["Mn", "2i", 0.0092, 0.3423, 0.6581], ["Mn", "2i", 0.0131, 0.9849, 0.3385], ["Mn", "2i", 0.1499, 0.6184, 0.6188], ["Mn", "2i", 0.2481, 0.2466, 0.2479], ["Mn", "2i", 0.3334, 0.6595, 0.9988], ["Mn", "2i", 0.3354, 0.9978, 0.6564], ["Mn", "2i", 0.3516, 0.9961, 0.9878], ["Mn", "2i", 0.3777, 0.3871, 0.3785], ["Mn", "2i", 0.3866, 0.3843, 0.8473], ["Mn", "2i", 0.3866, 0.8455, 0.3878], ["Ga", "1a", 0, 0, 0], ["C", "2i", 0.2846, 0.7131, 0.2901], ["C", "2i", 0.2861, 0.716, 0.7175], ["C", "2i", 0.2868, 0.2892, 0.7134]], "relaxed_in": "r²SCAN", "before_relaxation": {"source": "a calculated one from the Alexandria database", "space_group": "Fm-3m", "cell": {"a": 10.422}, "sites": [["Mn", "8c", 0.25, 0.25, 0.25], ["Mn", "32f", 0.3823, 0.3823, 0.3823], ["Mn", "48h", 0, 0.171, 0.171], ["Ga", "4a", 0, 0, 0], ["C", "24e", 0.2789, 0, 0]]}}, "values": {"formation_energy_eV_per_atom": -0.004, "energy_above_hull_meV_per_atom": 87, "cohesive_energy_eV_per_atom": 4.13, "band_gap_eV": 0.0, "states_at_fermi_level_per_eV_per_atom": 0.59, "unenhanced_sommerfeld_coefficient_mJ_per_K2_per_mol_of_atoms": 1.4, "density_g_per_cm3": 7.23, "volume_Å3_per_atom": 10.7, "magnetic_order": "antiferromagnetic", "kind_of_order_is_decided_in_this_method": true, "net_moment_μB_per_formula_unit": 0.0, "dimensions_of_bonding": 3, "is_polar": false, "nearest_neighbours_Å": {"Mn–C": 2.02, "Mn–Mn": 2.36, "Mn–Ga": 2.56}, "neighbours": {"Mn1, Mn2, Mn3, Mn6, Mn7 and Mn8": "2 C at 2.09 to 2.31 Å, 11 Mn at 2.36 to 3.02 Å and 1 Ga at 2.56 to 2.63 Å", "Mn4 and Mn9": "3 C at 2.04 to 2.11 Å and 10 Mn at 2.46 to 2.74 Å", "Mn5": "16 Mn (4 at 2.46 to 2.51 and 12 at 2.84 to 3.02 Å)", "Mn10 and Mn11": "3 C at 2.02 to 2.07 Å and 10 Mn at 2.49 to 2.77 Å", "Ga": "12 Mn at 2.56 to 2.63 Å [cuboctahedron]", "C1, C2 and C3": "8 Mn at 2.02 to 2.31 Å [CMn₈ square antiprism]"}, "lowest_mixture_of_other_formulas": [{"formula": "Mn4C", "space_group": "Pm-3m", "share_of_atoms": 0.776, "formation_energy_eV_per_atom": -0.076, "structure_is_from": "our own calculations"}, {"formula": "Mn3GaC", "space_group": "Pm-3m", "share_of_atoms": 0.172, "formation_energy_eV_per_atom": -0.159, "structure_is_from": "the Materials Project"}, {"formula": "Mn2C", "space_group": "Pnnm", "share_of_atoms": 0.052, "formation_energy_eV_per_atom": -0.077, "structure_is_by_analogy": true}], "energy_above_that_mixture_meV_per_atom": 87}, "notes_on_the_results": {"notes": ["The crystal's relaxation began in space group Fm-3m with 29 atoms in the primitive cell, and didn't keep that symmetry.", "Through their 2 to 3 C, Mn1 to Mn4 and Mn6 to Mn11 each share edges with 0 to 3 Mn, and corners with 14 to 15 Mn (Mn–C–Mn 69 to 145°). That count leaves out Ga.", "The formation energy is relative to antiferromagnetic δ-Mn (lower in r²SCAN than its usual form), α-Ga and graphite."]}, "run_times": {"relaxation_and_ground_state": ["The learned potential PET-OMat, first guess at the structure, which DFT may not use (29 atoms): 9 s on 4 vCPUs (Intel Xeon).", "r²SCAN single point, with its SCF unconverged (29 atoms, 4×4×4 k-mesh, spin-polarised): 6.5 min on 4 vCPUs (Intel Xeon).", "r²SCAN single point, with its SCF unconverged, 4 runs (29 atoms, 6×6×6 k-mesh, spin-polarised, light settings): 18 to 36 min each on 16 vCPUs (Intel Xeon), summing to 1.7 h.", "r²SCAN single point (29 atoms, 4×4×4 k-mesh, spin-polarised): 2.5 min on 16 vCPUs (AMD EPYC).", "r²SCAN single point, 4 runs (29 atoms, 6×6×6 k-mesh, spin-polarised, light settings): 17 to 36 min each on 32 vCPUs, summing to 1.7 h.", "r²SCAN relaxation, 9 runs (29 atoms, 5×5×5 k-mesh, spin-polarised): from 51 s (11 steps) to 8.7 min (8 steps) on 16 vCPUs (Intel Xeon), summing to 42 min.", "r²SCAN single point, 95 runs (spin-polarised): from 7 s (29 atoms, 5×5×5 k-mesh, light settings) to 17 min (29 atoms, 6×6×6 k-mesh, light settings) on 16 vCPUs, summing to 5.2 h.", "r²SCAN single point with band energies, 2 runs (29 atoms, 7×7×7 k-mesh, spin-polarised): 4.1 min (bands at 211 k-points) and 8.6 min (bands at 210 k-points) on 16 vCPUs.", "Together these used 183 vCPU-hours."]}}